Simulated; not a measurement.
{"title": "Bi dissolved in HfC", "series": ["Bi in conducting carbides, on a metal's site", "Bi in conducting carbides, on a non-metal's site", "Guests in HfC, on the C site", "Guests in HfC, on the Hf site"], "method": "Plane-wave PAW DFT in our DFT code, in a neutral periodic cell of the ideal crystal, of fixed size, at 0 K, with no zero-point energy or spin–orbit coupling. The learned potential PET-OMat-S 1.0 proposed starting structures, and gives none of the values. r²SCAN relaxed them with quicker settings: a 2×2×2 k-mesh, a smearing of 0.2 eV, coarser grids, larger cores for a host's late metals, and plane waves that fade out around 390 eV. r²SCAN's energies are single points at those structures, on a 5×5×5 mesh (interpolated from a coarser one) with that cutoff at 390 eV and a search for lower electronic and magnetic states, and are extrapolated from a smearing of 0.1 eV to none. PBEsol, RPBE and optB86b-vdW gave single points on the coarse mesh, with spin only where r²SCAN has moments and with those structures stretched to each one's own lattice, and take r²SCAN's correction for the mesh.", "definitions": "A solution energy is that of putting one guest atom in the crystal, and is positive where that costs energy. The guest comes from rhombohedral Bi. A removed host atom goes to a reservoir at either of two limits. Each is where the host meets that pure element (hexagonal close-packed Hf; diamond) or, if that comes first, where the other element's vacancies cost nothing. Each method has its own limits, which are named as in r²SCAN. These are outer bounds, which ignore antisites, the host's other compounds and any that the guest would form. A relaxation volume is by how much the defect would swell a free crystal, from the cell's pressure. The strain energy is roughly what that swelling would take off the solution energy, and hasn't been taken off. A route's highest saddle includes the making of any vacancy, and so is its activation energy in equilibrium, along its easiest direction. Routes and sites that aren't listed aren't compared, and may be lower.", "known_errors": "These solution energies haven't been checked against measurements. In compounds, activation energies were on average 51% off the measured ones, and 9 of 10 were too high. That misses our mark for the values. In tests, a final mesh 1.6 times as dense moved 9 solution energies by 0.03 eV on average (0.9% of their size, and 0.06 eV at most). Cells of twice the size moved 15 solution energies by 0.05 eV on average (1.4% of their size, and 0.19 eV at most). VASP in our DFT code's place moved 9 solution energies by 0.01 eV on average (0.3% of their size, and 0.03 eV at most).", "doubts": ["Some of these results are doubtful; see the notes after them."], "host": {"name": "HfC", "structure": "rock salt", "space_group": "Fm-3m (225)", "r²SCAN lattice constants, Å": [4.641, 4.641, 4.641], "r²SCAN bulk modulus, GPa": 245, "supercell": "128 sites, at least 13.13 Å from their images", "formation energy, eV per atom": {"r²SCAN": -1.14, "PBEsol": -1.0, "RPBE": -0.97, "optB86b-vdW": -1.05}, "r²SCAN mean Bader charges, e": {"Hf": 2.07, "C": -2.07}, "r²SCAN chemical potentials, in eV from the pure elements'": {"Hf-rich (where C vacancies cost nothing)": {"Hf": -0.84, "C": -1.44}, "C-rich": {"Hf": -2.28, "C": 0.0}}}, "sites": {"on the Hf site": {"solution energy, eV": {"against pure Hf": {"r²SCAN": 8.61, "PBEsol": 8.28, "RPBE": 8.07, "optB86b-vdW": 8.28}, "Hf-rich (where C vacancies cost nothing)": {"r²SCAN": 7.77, "PBEsol": 7.49, "RPBE": 7.24, "optB86b-vdW": 7.6}, "C-rich": {"r²SCAN": 6.33, "PBEsol": 6.27, "RPBE": 6.12, "optB86b-vdW": 6.19}}, "agreement": "r²SCAN, PBEsol, RPBE and optB86b-vdW put its value against pure Hf from 8.07 to 8.61 eV, a spread of 6% of r²SCAN's value.", "in r²SCAN": {"guest's nearest atoms' distances, Å": {"C": [2.41, 2.41, 2.41, 2.41, 2.41, 2.41]}, "guest's Bader charge, e": 1.37, "guest's Bader volume, Å³": 15.7, "guest's moment, μB": 0.0, "relaxation volume, Å³": 7.8, "those distances in the perfect crystal, Å": {"C": [2.32, 2.32, 2.32, 2.32, 2.32, 2.32]}, "guest's distance from the site, Å": 0.0, "largest move of a host atom, Å": 0.09, "strain energy of the fixed cell, eV": 0.03, "atoms around the guest (x y z from it, Å)": "C 0.00 0.00 2.41; C -2.41 0.00 0.00; C 0.00 0.00 -2.41; C 2.41 0.00 0.00; C 0.00 -2.41 0.00; C 0.00 2.41 0.00; Hf -2.34 0.00 -2.34; Hf -2.34 -2.34 0.00; Hf 0.00 -2.34 -2.34; Hf 2.34 2.34 0.00; Hf 0.00 2.34 2.34; Hf 2.34 0.00 2.34; Hf -2.34 0.00 2.34; Hf 2.34 0.00 -2.34; Hf 2.34 -2.34 0.00; Hf 0.00 2.34 -2.34; Hf 0.00 -2.34 2.34; Hf -2.34 2.34 0.00"}}, "on the C site": {"solution energy, eV": {"against pure C": {"r²SCAN": 8.08, "PBEsol": 7.7, "RPBE": 7.82, "optB86b-vdW": 7.84}, "Hf-rich (where C vacancies cost nothing)": {"r²SCAN": 6.63, "PBEsol": 6.48, "RPBE": 6.7, "optB86b-vdW": 6.42}, "C-rich": {"r²SCAN": 8.08, "PBEsol": 7.7, "RPBE": 7.82, "optB86b-vdW": 7.84}}, "agreement": "r²SCAN, PBEsol, RPBE and optB86b-vdW put its value against pure C from 7.70 to 8.08 eV, a spread of 5% of r²SCAN's value.", "in r²SCAN": {"guest's nearest atoms' distances, Å": {"Hf": [2.6, 2.6, 2.6, 2.6, 2.6, 2.6], "C": [3.32, 3.32, 3.32, 3.32, 3.32, 3.32, 3.32, 3.32, 3.32, 3.32, 3.32, 3.32]}, "guest's Bader charge, e": -0.9, "guest's Bader volume, Å³": 22.2, "guest's moment, μB": 0.0, "relaxation volume, Å³": 24.1, "those distances in the perfect crystal, Å": {"Hf": [2.32, 2.32, 2.32, 2.32, 2.32, 2.32]}, "guest's distance from the site, Å": 0.0, "largest move of a host atom, Å": 0.28, "strain energy of the fixed cell, eV": 0.28, "atoms around the guest (x y z from it, Å)": "Hf -2.60 0.00 0.00; Hf 0.00 2.60 0.00; Hf 0.00 0.00 -2.60; Hf 2.60 0.00 0.00; Hf 0.00 -2.60 0.00; Hf 0.00 0.00 2.60; C 0.00 -2.35 2.34; C 2.35 0.00 -2.34; C -2.34 -2.35 0.00; C -2.35 0.00 2.35; C -2.34 0.00 -2.35; C 2.35 -2.35 0.00; C 0.00 -2.34 -2.35; C -2.35 2.35 0.00; C 2.35 0.00 2.35; C 0.00 2.35 2.35; C 2.35 2.35 0.00; C 0.00 2.35 -2.35"}}}, "compared": {"Hf-rich (where C vacancies cost nothing)": {"lowest of these sites": {"r²SCAN": "C site", "PBEsol": "C site", "RPBE": "C site", "optB86b-vdW": "C site"}, "each route's highest saddle over the guest on its lowest site, or in a pair with a vacancy where that lies lower, eV": {"by Hf vacancies": {"r²SCAN": 12.64, "PBEsol": 12.38, "RPBE": 10.98, "optB86b-vdW": 12.62}, "by C vacancies": {"r²SCAN": 4.06, "PBEsol": 3.88, "RPBE": 3.71, "optB86b-vdW": 3.98}}, "such a pair's depth under the lowest site, with its vacancy paid for and with no clusters, eV": {"on C sites": {"r²SCAN": 0.21, "PBEsol": 0.2, "RPBE": 0.19, "optB86b-vdW": 0.2}}, "lowest of these routes": {"r²SCAN": "by C vacancies", "PBEsol": "by C vacancies", "RPBE": "by C vacancies", "optB86b-vdW": "by C vacancies"}}, "C-rich": {"lowest of these sites": {"r²SCAN": "Hf site", "PBEsol": "Hf site", "RPBE": "Hf site", "optB86b-vdW": "Hf site"}, "each route's highest saddle over the guest on its lowest site, eV": {"by Hf vacancies": {"r²SCAN": 9.84, "PBEsol": 9.96, "RPBE": 9.14, "optB86b-vdW": 9.82}, "by C vacancies": {"r²SCAN": 7.04, "PBEsol": 6.33, "RPBE": 6.35, "optB86b-vdW": 6.85}}, "lowest of these routes": {"r²SCAN": "by C vacancies", "PBEsol": "by C vacancies", "RPBE": "by C vacancies", "optB86b-vdW": "by C vacancies"}}}, "notes_on_the_results": {"doubts": ["The route by Hf vacancies has doubts, which its own record lists."]}, "run_times": ["r²SCAN relaxation of the perfect supercell, in our DFT code (128 atoms): 133 s on 16 vCPUs (AMD EPYC).", "r²SCAN single points at the full cutoff, on the fine mesh with a search for lower electronic states, and on the coarse mesh, in our DFT code (128 atoms): 695 s on 32 vCPUs (AMD EPYC).", "single points in PBEsol, RPBE, optB86b-vdW, in our DFT code (128 atoms): 339 s on 8 vCPUs (AMD EPYC).", "relaxations of a reference crystal or molecule in each functional, in our DFT code, 8 runs (2 to 8 atoms): 4 to 50 s each on 8 vCPUs (AMD EPYC, Intel Xeon 6975P-C).", "a search for single sites' forms with the learned potential PET-OMat-S 1.0, which only proposes structures, 2 runs (128 atoms): 67 to 71 s each on 4 vCPUs (AMD EPYC).", "r²SCAN relaxations of one site, in our DFT code, 2 runs (128 atoms): 154 to 193 s each on 8 vCPUs (AMD EPYC 9755).", "r²SCAN single points at the full cutoff, on the fine mesh with a search for lower electronic states, and on the coarse mesh, in our DFT code, 2 runs (128 atoms): 37 to 39 s each on one H100.", "single points in PBEsol, RPBE, optB86b-vdW, in our DFT code, 2 runs (128 atoms): 11 to 13 s each on one H100."]}